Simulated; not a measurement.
{"material": "OsO2", "space_group": "P4_2/mnm (136)", "method": "Plane-wave PAW DFT in our DFT code, on a perfect, fully ordered crystal, which may really be disordered, or stable only at another pressure or temperature. The main method, r²SCAN, relaxed it at 0 K within its space group, and searched its primitive cell for a lower electronic or magnetic state. Its Fermi surface is in r²SCAN, PBEsol, LAK (the meta-GGA of Lebeda, Aschebrock and Kümmel), HSE06 and r²SCAN with spin–orbit coupling, all from that structure and any moments, with no further search. Spin–orbit coupling is left out unless it's named. The interpolated bands were cut into sheets at a row of energies, for a thermal mean at 295 K, and Chambers's formula was summed over the electrons' semiclassical orbits on them, without magnetic breakdown. Except in any section on phonons, the scattering isn't calculated. Every state is assumed to have either the same mean free path λ or the same relaxation time, whose size then cancels from the weak-field Hall coefficient.", "definitions": "The Hall tensor R is that of E = (R B) × J, and is negative for electrons. Its mean is a third of its trace. The Hall density is 1/|eR|, from that mean, and counts the carriers only for a single round pocket. ρλ is the resistivity times an equal path, and its mean is that of the mean conductivity. The Hall mobility is the size of the mean R over the mean resistivity, so in an anisotropic metal it mixes directions. It's left out where the anisotropy is extreme, or puts it above the mobility for every choice of axes. The ballistic conductance is per area of the named plane. x lies along a, y in the plane of a and b, and z at right angles to both.", "tests": "Our tests, as shares of a Hall tensor's largest component (or of 0.5e-10 m³/C, if that is more), for assumed scattering: in the main method, finer meshes and sheets moved about 4,000 metals' tensors at 0 K by a median 0.3%, about one in 100 by over 10%, and the worst by 56%. Our own sum over the triangles stands in for the orbits where the usual sheets failed, where ρλ differs over tenfold between directions, or where the tensors at 0 and 295 K lie very far apart. In PBEsol, VASP with BoltzTraP2 repeated 131 cells of up to 8 atoms within a median 2.5% for equal paths and 5% for equal times, though a tenth were over about 20% off, and the worst 73%. The finer settings moved the mean transverse magnetoresistance at 100 T nm by a median 0.3% of itself and up to 20%, where it's over 0.001%. HSE06's k-mesh is twice as coarse as the others', and neither it nor the phonons' meshes were tested.", "lab_check": "Our Hall coefficients missed their lab check, which was fixed beforehand for equal paths. In 15 nonmagnetic compounds at room temperature, two of them silicides and none an aluminide, the main method's differed from the measured ones by a median 59%, with one sign wrong, and 5 of 14 elements' signs were wrong too. For equal times the compounds' differed by 57%, with no sign wrong. With the phonons' own scattering they differed by 39%, with no sign wrong, in the 14 that gave a value. Most of the measurements are of films or were read off figures, and three doubtful ones were left out. Other studies of three of our worst misses, which we looked for only afterwards, differ from those used by up to tenfold and lie nearer to ours, so these figures may overstate our errors up to twofold.", "series": ["Crystals in P4_2/mnm with 4 O and 2 X in the primitive cell: Hall coefficients"], "doubts": ["Some of these results are doubtful; see the notes after them."], "with_the_phonons'_scattering": "Its phonons weren't calculated, so its stability is unchecked too.", "Hall_coefficient_at_295_K_for_assumed_scattering_1e-10_m3_C": {"r²SCAN": {"equal_mean_free_paths": {"field along a": 4.74, "field along c": 2.99, "mean": 4.16}, "equal_relaxation_times": {"field along a": 2.58, "field along c": -1.41, "mean": 1.25}}, "PBEsol": {"equal_mean_free_paths": {"field along a": 3.01, "field along c": 2.42, "mean": 2.81}, "equal_relaxation_times": {"field along a": 0.576, "field along c": -1.16, "mean": -0.004}}, "LAK": {"equal_mean_free_paths": {"field along a": 5.64, "field along c": 2.47, "mean": 4.58}, "equal_relaxation_times": {"field along a": 3.19, "field along c": -1.92, "mean": 1.49}}, "HSE06": {"equal_mean_free_paths": {"field along a": 8.21, "field along c": -1.41, "mean": 5.0}, "equal_relaxation_times": {"field along a": 4.68, "field along c": -2.62, "mean": 2.25}}, "r²SCAN with spin–orbit coupling": {"equal_mean_free_paths": {"field along a": 3.48, "field along c": 1.01, "mean": 2.66}, "equal_relaxation_times": {"field along a": -0.011, "field along c": -3.28, "mean": -1.1}}}, "its_mean_for_equal_paths": {"sign": "All 5 methods with a value have it positive, though they share that assumption.", "range_across_methods_1e-10_m3_C": 2.34, "as_percent_of_their_mean_size": 61.0, "equal_times_give_the_opposite_sign_in": ["r²SCAN with spin–orbit coupling"]}, "from_that_mean": {"r²SCAN": {"sign": "as of holes", "Hall_density_1e22_per_cm3": 1.5, "Hall_density_per_atom": 0.159, "Hall_mobility_for_each_nm_of_path_cm2_V_s": 2.49}, "PBEsol": {"sign": "as of holes", "Hall_density_1e22_per_cm3": 2.22, "Hall_density_per_atom": 0.235, "Hall_mobility_for_each_nm_of_path_cm2_V_s": 1.85}, "LAK": {"sign": "as of holes", "Hall_density_1e22_per_cm3": 1.36, "Hall_density_per_atom": 0.145, "Hall_mobility_for_each_nm_of_path_cm2_V_s": 2.58}, "HSE06": {"sign": "as of holes", "Hall_density_1e22_per_cm3": 1.25, "Hall_density_per_atom": 0.133, "Hall_mobility_for_each_nm_of_path_cm2_V_s": 2.46}}, "by_band_in_r²SCAN_for_equal_paths": {"about": "The bands near the Fermi level, upwards in energy, but for those with next to no part. Two that a screw axis sticks together on a face of the zone count as one.", "bands": [{"percent_of_the_conductivity": 65.9, "part_of_the_mean_Hall_coefficient_1e-10_m3_C": 6.54}, {"percent_of_the_conductivity": 34.1, "part_of_the_mean_Hall_coefficient_1e-10_m3_C": -2.38}]}, "magnetoresistance": {"about": "The rise of the resistivity in a field, in % and to no finer than 0.001, for equal paths. It depends only on the field times the path. A mean is over fields and currents along x, y and z. These values have no lab check.", "transverse_mean": {"r²SCAN": {"100 T nm": 1.2, "1000 T nm": 32.0}, "PBEsol": {"100 T nm": 1.4, "1000 T nm": 34.0}, "LAK": {"100 T nm": 1.2, "1000 T nm": 31.0}, "HSE06": {"100 T nm": 1.0, "1000 T nm": 26.0}, "r²SCAN with spin–orbit coupling": {"100 T nm": 0.66, "1000 T nm": 25.0}}, "longitudinal_mean": {"r²SCAN": {"100 T nm": 1.0, "1000 T nm": 16.0}, "PBEsol": {"100 T nm": 1.1, "1000 T nm": 18.0}, "LAK": {"100 T nm": 1.0, "1000 T nm": 15.0}, "HSE06": {"100 T nm": 0.93, "1000 T nm": 15.0}, "r²SCAN with spin–orbit coupling": {"100 T nm": 0.33, "1000 T nm": 8.5}}, "in_r²SCAN_at_100_T_nm": {"field along x": {"current along x": 1.3, "current along y": 1.3, "current along z": 1.5}, "field along y": {"current along x": 1.3, "current along y": 1.3, "current along z": 1.5}, "field along z": {"current along x": 0.95, "current along y": 0.95, "current along z": 0.47}}}, "Fermi_surface": {"r²SCAN": {"rho_lambda_1e-16_ohm_m2": {"along a": 15.6, "along c": 19.3, "mean": 16.7}, "mean_speed_1e5_m_s": 4.05, "ballistic_conductance_1e15_S_m2": {"(001)": 0.406, "(100)": 0.458, "(110)": 0.476, "(101)": 0.433, "(111)": 0.438}}, "PBEsol": {"rho_lambda_1e-16_ohm_m2": {"along a": 14.8, "along c": 16.1, "mean": 15.2}, "mean_speed_1e5_m_s": 3.69, "ballistic_conductance_1e15_S_m2": {"(001)": 0.477, "(100)": 0.492, "(110)": 0.513, "(101)": 0.487, "(111)": 0.483}}, "LAK": {"rho_lambda_1e-16_ohm_m2": {"along a": 16.4, "along c": 21.4, "mean": 17.8}, "mean_speed_1e5_m_s": 4.22, "ballistic_conductance_1e15_S_m2": {"(001)": 0.366, "(100)": 0.436, "(110)": 0.446, "(101)": 0.404, "(111)": 0.412}}, "HSE06": {"rho_lambda_1e-16_ohm_m2": {"along a": 18.5, "along c": 25.3, "mean": 20.3}, "mean_speed_1e5_m_s": 6.08, "ballistic_conductance_1e15_S_m2": {"(001)": 0.303, "(100)": 0.392, "(110)": 0.386, "(101)": 0.356, "(111)": 0.36}}, "r²SCAN with spin–orbit coupling": {"rho_lambda_1e-16_ohm_m2": {"along a": 22.3, "along c": 22.4, "mean": 22.3}, "mean_speed_1e5_m_s": 3.62, "ballistic_conductance_1e15_S_m2": {"(001)": 0.335, "(100)": 0.326, "(110)": 0.344, "(101)": 0.336, "(111)": 0.337}}}, "at_0_K": {"Hall_coefficient_1e-10_m3_C": {"r²SCAN": {"equal_mean_free_paths": {"field along a": 6.48, "field along c": 3.25, "mean": 5.4}, "equal_relaxation_times": {"field along a": 4.31, "field along c": -1.25, "mean": 2.46}}}, "largest_change_of_a_component_with_finer_meshes_and_sheets_in_r²SCAN": {"equal_mean_free_paths": {"1e-10_m3_C": 0.009, "percent_of_the_largest_component": 0.1}, "equal_relaxation_times": {"1e-10_m3_C": 0.005, "percent_of_the_largest_component": 0.1}}}, "second_code": {"method": "VASP 6.6.1's PBEsol bands on the same structure, interpolated by BoltzTraP2 and summed at 295 K by our own code. That interpolation converges slowly where bands cross, so its values on a coarser mesh are given too.", "Hall_coefficient_1e-10_m3_C_from_6699_distinct_k_points": {"equal_mean_free_paths": {"field along a": 3.07, "field along c": 2.39, "mean": 2.85}, "equal_relaxation_times": {"field along a": 0.654, "field along c": -1.14, "mean": 0.057}}, "Hall_coefficient_1e-10_m3_C_from_2992_distinct_k_points": {"equal_mean_free_paths": {"field along a": 3.15, "field along c": 2.24, "mean": 2.85}, "equal_relaxation_times": {"field along a": 0.984, "field along c": -1.31, "mean": 0.217}}, "largest_difference_from_dft's_PBEsol_as_percent_of_its_largest_component": {"equal_mean_free_paths": 2.1, "equal_relaxation_times": 6.8}}, "copper_calculated_likewise": {"Hall_coefficient_at_295_K_1e-10_m3_C": {"with_the_phonons'_scattering": {"r²SCAN": -0.399, "PBEsol": -0.389, "RPBE": -0.477}, "equal_mean_free_paths": {"r²SCAN": -0.357, "PBEsol": -0.358, "LAK": -0.35, "HSE06": -0.375}, "equal_relaxation_times": {"r²SCAN": -0.452, "PBEsol": -0.453, "LAK": -0.444, "HSE06": -0.472}}, "transverse_magnetoresistance_at_100_T_nm_percent": {"r²SCAN": 0.027, "PBEsol": 0.027, "LAK": 0.027, "HSE06": 0.028}}, "structure_in_r²SCAN": {"conventional_cell": {"lengths_A": [4.467, 4.467, 3.1922], "angles_deg": [90.0, 90.0, 90.0]}, "primitive_vectors_A": [[4.467, 0.0, 0.0], [0.0, 4.467, 0.0], [0.0, 0.0, 3.1922]], "fractional_sites": [["Os", 0.0, 0.0, 0.0], ["Os", 0.5, 0.5, 0.5], ["O", 0.308, 0.308, 0.0], ["O", 0.692, 0.692, 0.0], ["O", 0.192, 0.808, 0.5], ["O", 0.808, 0.192, 0.5]]}, "notes_on_the_results": {"doubts": ["In HSE06 the program warned of a possible lower state, with a gap or unpaired spins, though true metals can get that warning too. None was searched for.", "For a field along at least one axis, the Hall coefficient's sign depends on the scattering."]}, "run_times": ["r²SCAN relaxation of the crystal, with a search for lower electronic states, in our DFT code (6 atoms): 85 s on 32 vCPUs (Intel Xeon).", "r²SCAN Fermi sheets at 295 K, with their orbits in a magnetic field, in our DFT code (6 atoms): 123 s on 16 vCPUs (Intel Xeon).", "r²SCAN Fermi sheets at 0 K, with their orbits in a magnetic field, in our DFT code, 2 runs (6 atoms): 21 to 24 s each on 16 vCPUs (AMD EPYC, Intel Xeon).", "PBEsol Fermi sheets at 295 K, with their orbits in a magnetic field, in our DFT code (6 atoms): 46 s on 16 vCPUs (Intel Xeon).", "LAK Fermi sheets at 295 K, with their orbits in a magnetic field, in our DFT code (6 atoms): 47 s on 16 vCPUs (AMD EPYC).", "HSE06 Fermi sheets at 295 K, with their orbits in a magnetic field, in our DFT code (6 atoms): 92 s on 16 vCPUs (AMD EPYC).", "r²SCAN with spin–orbit coupling Fermi sheets at 295 K, with their orbits in a magnetic field, in our DFT code (6 atoms): 46 s on 16 vCPUs (AMD EPYC)."]}